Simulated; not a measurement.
{"formula": "TiCo4Ge6", "space_group": "I-42m", "property": "Bader charges", "method": {"name": "r²SCAN, with Bader's analysis of the density", "program": "our DFT code", "known_error": "In our tests on over 100 crystals, our DFT code's and VASP's mean charges of an element differed by 0.01 e in the median, and by about 0.3 e at most, in perchlorates, where our DFT code's match a calculation with all the electrons."}, "notes": ["Sites are numbered by element in the order of the structure's list, and are given only where an element's atoms differ by 0.05 e or more.", "A Bader charge is not an oxidation state: in a salt it's usually smaller, and in an alloy it also counts how the atoms share the space.", "Our own script averages the atoms' charges, and gives any maximum of the density on a bond between two like atoms of a non-metal or metalloid to those atoms.", "Electrons between the atoms, as in an electride, count as an atom's unless the density has a maximum there.", "The remaining notes are on the crystal's structure and ground state.", "r²SCAN puts the magnetic metals Cr, Fe and Co too low in energy beside many of their compounds, so one that has been made can seem unstable, most of all where that element is among its competing phases."], "structure": {"cell": {"a": 6.096, "c": 8.495}, "sites": [["Ti", "2a", 0, 0, 0], ["Co", "8i", 0.1877, 0.1877, 0.4271], ["Ge", "4c", 0, 0.5, 0], ["Ge", "8i", 0.1554, 0.1554, 0.7123]], "relaxed_in": "r²SCAN", "starting_structure": "a calculated one from the Alexandria database"}, "values": {"mean_charges_e": {"Ti": 1.43, "Co": -0.4, "Ge": 0.03}, "charges_of_unlike_sites_e": {"Ge1": 0.08, "Ge2": 0.0}, "mean_basin_volumes_Å3": {"Ti": 11.2, "Co": 12.3, "Ge": 16.2}}, "ground_state": {"method": "r²SCAN", "program": "our DFT code", "energy_above_hull_meV_per_atom": 107, "magnetic_order": "none"}, "run_times": {"this_property": ["Our DFT code, r²SCAN single point with Bader charges (11 atoms, 8×8×8 k-mesh): 1.9 min on 4 vCPUs (Intel Xeon)."]}}